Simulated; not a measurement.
{"formula": "Na4HgP2", "space_group": "R-3m", "property": "point defect", "of": {"defect": "C on P's site"}, "method": {"name": "r²SCAN+rVV10 supercell at one k-point, searched from several starting structures in PBEsol, corrected for its size, and set against HSE06's band edges", "program": "VASP 6.6.1, with our DFT code for the band edges and the permittivity, and pydefect 0.10.1 for the correction", "known_error": "Twenty-four acceptors' levels were 0.26 eV from measured ones on average, and mostly too deep, and localised holes were up to 0.8 eV too deep; formation energies were 0.5 eV off for Schottky and Frenkel pairs, nearly all in halides, and a like calculation of neutral oxygen vacancies was 0.8 eV off."}, "notes": ["Charges from +1 to −1 were calculated, in a supercell of 56 atoms whose images lie 9.9 Å apart. There, at one mean-value k-point, away from Γ, VASP relaxed ten defect structures with PBEsol, and then, with r²SCAN+rVV10, the best at each charge that the defect held. A relaxation stops, often at its first step in the second functional, once it is predicted to gain under 4 meV more in the first or 8 meV in the second, and that gain is counted. One that runs out of steps may have up to 50 meV left. The size correction (after Kumagai and Oba) uses a static permittivity of 6.9 to 11.9 by axis.", "The remaining notes are on the crystal's structure and ground state.", "Without spin–orbit coupling, a narrow gap in r²SCAN+rVV10 of a compound of Sb, Te, Hg or Tl can be too wide as well as too narrow."], "caution": "Some of these results are doubtful; see the notes after them.", "structure": {"cell": {"a": 4.949, "c": 25.442}, "sites": [["Na", "6c", 0, 0, 0.2066], ["Na", "6c", 0, 0, 0.4019], ["Hg", "3a", 0, 0, 0], ["P", "6c", 0, 0, 0.0937]], "relaxed_in": "r²SCAN+rVV10", "starting_structure": "a measured one from the Crystallography Open Database"}, "values": {"host_band_gap_eV": 1.58, "stable_charges": [1, 0, -1], "transition_levels": [{"charges": "+1/0", "above_valence_band_eV": null, "below_conduction_band_eV": null}, {"charges": "0/-1", "above_valence_band_eV": 1.14, "below_conduction_band_eV": 0.44, "kind": "hole localised at the defect"}], "formation_energy_with_fermi_level_at_valence_band_top_eV": {"+1": 3.57, "0": 3.86, "-1": 5.0}, "formation_energy_with_fermi_level_in_mid_gap_eV": 3.86, "growth_for_these_energies": {"favours_the_defect": "most", "chemical_potentials_from_elements_at_0_K_eV": {"C": 0.0, "P": -0.71}, "in_equilibrium_with": ["elemental C", "solid NaHg₂ from the Materials Project", "solid Na₃P from the Materials Project"]}, "unpaired_electrons": {"+1": 0, "0": 1, "-1": 0}, "capture_of_a_carrier": {"charge_before": 0, "captures": "electron", "zero_phonon_line_eV": 0.44, "relaxation_energy_eV": 0.28, "mean_phonon_energy_meV": 28, "huang_rhys_factor": 10.1, "classical_barrier_to_nonradiative_capture_eV": 0.02, "emission_peak_if_radiative_eV": null, "emission_width_at_300_K_eV": null}}, "ground_state": {"method": "r²SCAN+rVV10", "program": "our DFT code", "energy_above_hull_meV_per_atom": 0, "magnetic_order": "none"}, "notes_on_the_results": {"notes": ["Aligned by the mean electrostatic potential, HSE06's valence-band top lies 0.25 eV below r²SCAN+rVV10's, and its conduction-band bottom 0.16 eV above r²SCAN+rVV10's, whose gap is 1.17 eV with the supercell's settings. These values leave out spin–orbit coupling, which narrows the ground state's gap by 0.06 eV. Unless it is said below, a deep level stays put while those edges move, so its depth changes by that edge's shift.", "The level (+1/0) isn't settled, since if the localised hole comes out too deep, it comes out too near the valence band. The crossing (+1/−1) doesn't depend on that, and lies 0.72 eV above the valence-band top. At the level (0/−1) the hole is localised on a single C (one with 1 Hg and 7 Na neighbours). Its energy is taken from the orbital that it empties, in the distorted cell with that orbital filled, since r²SCAN would spread it out, and moves with the valence-band top from r²SCAN to HSE06.", "At a charge of −1, it has 1 Hg at 2.07 Å and 7 Na at 2.54 to 2.81 Å, where P had 1 Hg at 2.38 Å and 7 Na at 2.87 to 2.98 Å. At a charge of +1, it has 1 P at 1.65 Å and 3 Na at 2.46 to 2.59 Å, where P had 1 Hg at 2.38 Å and 7 Na at 2.87 to 2.98 Å (of which 4 Na are now 4.24 to 5.90 Å away and 1 Hg is now 4.77 Å away), and lies 3.3 Å off the site, and one Na atom has moved 0.8 Å off its site. At a charge of 0 the defect has the localised hole. 46% of its orbital is on one C, with 15% on one Hg and 22% in all on two P, up to 4.9 Å away. The C's bond to Hg, of 2.07 Å, lengthens by 0.01 Å, and its 7 bonds to Na, of 2.54 to 2.81 Å, lengthen by between 0.03 and 0.10 Å.", "At a charge of 0 the defect can capture an electron from the conduction-band bottom, which frees 0.44 eV. The atoms then move, by 1.9 amu^½ Å in mass-weighted distance, and give 0.28 eV to phonons, so the emission peaks at 0.16 eV. Of that relaxation, 0.14 eV is the correction for the cell's size, mostly for the ions' polarisation beyond it. The motion and its forces are only those within the cell. By the forces that set off that motion, the phonons' mean energy is 28 meV, and so the Huang–Rhys factor is 10. That makes the band 0.21 eV wide at half its height in the cold, and 0.30 eV at 300 K. The two states' parabolas cross 0.02 eV up, which is the classical barrier to capture without light. Any error in HSE06's gap passes into these energies. Stiff modes rule the phonons' mean energy, so the Huang–Rhys factor is a lower bound. By these energies so much of what the capture frees goes to phonons that it would hardly give light, so its peak and width are only for information. In our tests in GaN, this method's emission peaks were 0.15 to 0.9 eV too low.", "These numbers aren't settled, and are only for information. Counted from the valence-band top, the runs put the level (+1/0) at 0.29 eV.", "At a charge of +1 it has moved so far that it is really an interstitial beside a vacancy. Only the nearest neighbours are listed, so longer bonds may be left out."]}, "run_times": {"this_property": ["Our DFT code, r²SCAN single point, 2 runs (7 atoms): 5 s (50 k-points) and 8 s (256 k-points) on 4 vCPUs (AMD EPYC).", "Our DFT code, r²SCAN single point with band energies, 4 runs (7 atoms, 50 k-points): from 6 s (bands at 19 k-points) to 8 s (bands at 56 k-points) on 4 vCPUs (AMD EPYC), summing to 28 s.", "Our DFT code, HSE06 single point with band energies (7 atoms, 108 k-points, bands at 3 k-points): 36 s on 16 vCPUs (Intel Xeon).", "Our DFT code, r²SCAN single point with band energies (7 atoms, 108 k-points, bands at 4 k-points): 7 s on 4 vCPUs (Intel Xeon).", "Our DFT code, r²SCAN DFPT Γ-point phonons, permittivity and Born charges with their ground state (7 atoms, 108 k-points, further k-points of its own for the field's response): 50 s on 16 vCPUs (Intel Xeon).", "pydefect, finite-size charge corrections, 14 runs: 2 to 4 s each on 4 vCPUs (AMD EPYC), summing to 37 s.", "Its runs, timed or not, include those on the perfect crystal, and any on an element, but not those behind its hull of competing phases."]}}